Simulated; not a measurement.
{"material": "amorphous SiO₂/largely crystalline HfO₂ with an oxide layer of 75% Sn and 25% Sr", "family": "dipole layers between amorphous silica and largely crystalline hafnia", "design": {"dopant": "Sr", "codopant": "Sn", "share": 75}, "added_cations_1e14_per_cm2": {"Sn": 5.44, "Sr": 1.81}, "method": "Learned potentials made this structure. NEP89 quenched the two films, and PET-MAD relaxed them, and then, with every mass set to 25 u, melted the middle of the stack at 5000 K, held it at 3200 K for 4.5 ps, cooled it to 1400 K in 9 ps and then to 100 K, and relaxed it. r²SCAN at 500 eV (PAW, Γ point, dipole correction) then relaxed it for up to 12 steps, towards 0.12 eV/Å. Atoms tagged 0 stayed where the potentials put them, and those tagged 2 moved as one body. The undoped stacks' and crystalline oxides' values were calculated beforehand in the DFT code, with the same PAW files. A threshold shift is the vacuum step of a blank, which is the same stack with a layer of HfO₂, less this stack's.", "check_against_measurements": "This method missed its check: for six elements, differences between mean shifts were 0.32 V off, where 0.25 was allowed and predicting no change gives 0.44. That supports a large change's direction, and not its size. The other quantities are unchecked. No measured shift was compared for Sn. Measured with Sr alone, in other stacks: the most negative of five caps of unknown dose (Kirsch et al., Applied Physics Letters, 2008), whose shifts were 0.25 to 0.6 V in size (Sivasubramani et al., VLSI Symposium 2007).", "limits": "There is no silicon channel, gate metal or fixed charge, and the layer was put at the interface by hand. The potentials have no explicit long-range electrostatics. PET-MAD's energies favour large dipoles more than r²SCAN's do, so it probably exaggerates differences between layers. The slab's free faces can set its gap. The melt's height is fixed by an assumed volume for each oxide, which the added thickness mostly repeats.", "note": "This is one small glass. Its step scatters from glass to glass by 0.6 to 1.2 V, depending on the layer, so only the mean of many is a prediction. A state's shares are as the DFT code divides it among the atoms, and another division would give other shares.", "zero_of_the_shifts": "The blank only adds HfO₂ to HfO₂, which should shift nothing, yet its vacuum step lies 0.26 ± 0.05 V from that of the stack with no layer, for an unknown cause. So the zero of these shifts is unsure by about that much, and those from the blank were mostly more negative than the measured ones.", "threshold_shift_of_all_cells_V": {"mean": -0.288, "standard_error": 0.073, "cells": 123, "mean_from_the_stack_with_no_layer": -0.022}, "r2SCAN": {"vacuum_step_hafnia_less_silica_eV": -2.422, "slab_gap_eV": 2.818, "highest_filled_state_shares": {"O": 0.96, "Si": 0.02, "Hf": 0.0, "Sn": 0.01, "Sr": 0.0}, "lowest_empty_state_shares": {"O": 0.57, "Si": 0.02, "Hf": 0.05, "Sn": 0.35, "Sr": 0.01}, "threshold_shift_V": 0.994, "largest_force_left_eV_per_angstrom": 0.11, "dopants": {"Sn": {"effective_coordination_number": 4.86, "oxygen_bond_angstrom": 2.028, "share_of_its_oxygens_on_Si": 0.54, "share_of_its_oxygens_on_Hf": 0.42}, "Sr": {"effective_coordination_number": 5.53, "oxygen_bond_angstrom": 2.544, "share_of_its_oxygens_on_Si": 0.36, "share_of_its_oxygens_on_Hf": 0.55}}, "Si_O_Si_bridges": 41, "oxygens_on_one_Si": 14, "O_O_bonds": 0}, "structure_from_the_learned_potentials": {"cell_angstrom": [10.5, 10.5, 29.0], "elements": "O Si Si Si O O O Si O O O Si Si O Si O Si Si Si O Si O O Si O O O Si Si O O O O O Si O O Si O O Si O O O O Si O O Si O O O O Si O Si O O O Si Si O O Si O O O O O O O O O O O O O O O Hf O O O Hf O O O Hf O O Hf O Hf O O O O Hf O O O Hf O O Hf O O Hf Hf Hf O O O Hf O Hf O O O O O Hf Hf Hf Hf O O O Hf Hf O O Hf O O O Hf Hf Hf O Hf O O O O Sn Sn Sr O O O O O O Sr O O O Sn Sn Sn O O O Sn O", "tags": "0011110000011011100100011010011000111010011111001101010011111000110111101221211111121212122121112112222112212112212122121212211112221222112122211111111111111111111111", "positions_angstrom": [[3.377, 3.662, 5.734], [4.443, 4.417, 6.718], [7.181, 6.584, 8.909], [5.367, 2.676, 13.816], [6.472, 7.617, 12.062], [2.082, 0.268, 12.943], [4.053, 10.207, 8.183], [3.452, 9.07, 7.18], [10.32, 10.194, 5.548], [0.429, 7.787, 6.831], [9.6, 4.135, 7.046], [2.773, 9.336, 13.357], [4.154, 10.073, 9.81], [0.727, 4.237, 5.09], [3.723, 4.777, 12.498], [6.223, 2.385, 12.465], [9.492, 8.614, 9.82], [1.226, 7.245, 8.18], [0.24, 4.218, 8.164], [6.471, 10.141, 12.467], [5.361, 7.169, 6.662], [0.87, 9.965, 8.003], [9.397, 2.346, 5.057], [5.575, 8.915, 11.893], [0.435, 1.221, 10.025], [4.699, 8.564, 6.276], [9.304, 2.045, 11.807], [9.644, 3.925, 5.459], [10.428, 0.563, 8.678], [2.657, 9.877, 10.364], [9.189, 10.049, 9.066], [4.219, 6.012, 6.595], [7.773, 5.666, 7.69], [6.551, 6.678, 5.67], [10.345, 3.09, 11.12], [5.433, 3.196, 10.186], [10.271, 3.654, 9.587], [0.819, 9.331, 6.503], [3.938, 3.361, 13.352], [2.749, 7.837, 8.018], [1.814, 3.294, 5.937], [8.315, 7.613, 9.372], [1.239, 2.72, 11.953], [4.148, 8.902, 12.635], [5.201, 5.443, 12.495], [1.423, 6.694, 13.823], [6.019, 4.172, 6.326], [0.948, 5.666, 8.276], [5.927, 1.872, 10.933], [4.632, 0.853, 10.785], [9.992, 1.498, 7.424], [9.327, 9.086, 11.376], [1.41, 1.772, 5.527], [3.905, 3.553, 9.762], [2.364, 9.515, 6.052], [7.235, 5.285, 6.18], [3.35, 4.598, 10.923], [1.675, 8.131, 13.126], [0.411, 7.868, 9.487], [9.307, 5.082, 13.196], [6.577, 6.043, 11.875], [4.112, 3.984, 8.243], [5.928, 7.349, 8.19], [10.37, 1.303, 5.843], [6.764, 5.76, 10.27], [9.965, 4.493, 11.878], [1.483, 3.366, 7.535], [7.212, 1.157, 10.317], [5.243, 8.977, 10.29], [7.815, 5.575, 12.831], [2.878, 2.343, 9.71], [8.346, 4.826, 5.064], [7.296, 9.677, 19.08], [3.397, 5.312, 22.126], [10.396, 0.061, 22.122], [8.774, 6.663, 16.347], [6.896, 7.839, 21.935], [3.011, 3.997, 18.04], [10.4, 4.338, 18.191], [3.474, 7.927, 19.756], [3.13, 9.393, 14.921], [8.692, 6.937, 20.163], [3.663, 9.279, 18.025], [10.397, 3.838, 23.511], [1.615, 3.919, 20.145], [8.645, 2.544, 23.882], [8.481, 4.104, 19.806], [1.646, 1.175, 22.405], [1.673, 6.642, 20.3], [5.146, 7.797, 23.891], [3.397, 3.836, 23.508], [6.802, 1.608, 18.25], [5.148, 1.174, 22.405], [3.014, 6.755, 18.076], [10.031, 9.717, 19.062], [8.693, 1.501, 20.158], [3.395, 2.585, 21.922], [8.582, 0.412, 18.056], [5.182, 1.402, 20.286], [1.65, 4.984, 23.942], [3.396, 0.058, 22.119], [8.646, 6.43, 22.422], [1.646, 2.544, 23.876], [7.498, 4.376, 17.302], [8.748, 5.598, 18.37], [8.647, 10.241, 23.939], [10.397, 5.314, 22.13], [5.276, 0.128, 18.564], [10.396, 9.094, 23.518], [1.567, 0.133, 18.563], [1.837, 9.175, 19.956], [5.147, 2.543, 23.877], [10.389, 2.589, 21.924], [6.734, 7.963, 19.902], [5.147, 4.983, 23.941], [0.072, 8.076, 19.924], [10.388, 7.841, 21.936], [8.644, 7.798, 23.897], [1.513, 1.406, 20.224], [6.895, 2.587, 21.923], [10.472, 1.499, 18.09], [8.646, 1.177, 22.408], [6.861, 2.815, 19.841], [5.149, 6.426, 22.419], [6.898, 3.836, 23.51], [3.397, 1.231, 18.386], [5.067, 9.199, 20.018], [6.962, 6.921, 18.171], [3.422, 2.798, 19.697], [3.397, 9.092, 23.514], [6.899, 5.312, 22.127], [1.648, 10.239, 23.936], [10.342, 2.789, 19.734], [5.146, 10.239, 23.937], [1.644, 7.798, 23.889], [8.648, 4.985, 23.943], [3.244, 8.157, 16.431], [1.644, 5.275, 18.671], [6.897, 9.092, 23.517], [6.19, 9.939, 16.725], [1.647, 6.427, 22.419], [6.898, 0.059, 22.122], [3.394, 7.837, 21.934], [5.106, 6.693, 20.264], [0.055, 6.89, 18.24], [6.932, 0.021, 14.724], [7.827, 3.333, 15.696], [0.104, 1.669, 13.974], [8.812, 9.312, 16.702], [10.374, 6.234, 13.674], [1.269, 9.235, 16.98], [6.095, 3.738, 14.845], [7.123, 8.567, 14.558], [5.196, 3.854, 19.555], [5.052, 5.165, 17.468], [5.026, 7.294, 16.216], [9.236, 3.929, 14.408], [8.609, 0.437, 13.693], [2.156, 1.151, 11.089], [10.31, 7.966, 16.475], [6.987, 7.99, 16.402], [2.561, 5.63, 13.307], [8.276, 1.451, 16.049], [5.362, 1.273, 14.63], [8.326, 0.271, 11.709], [1.511, 7.0, 15.484]]}, "structure_after_r2SCAN": {"cell_angstrom": [10.5, 10.5, 29.0], "elements": "O Si Si Si O O O Si O O O Si Si O Si O Si Si Si O Si O O Si O O O Si Si O O O O O Si O O Si O O Si O O O O Si O O Si O O O O Si O Si O O O Si Si O O Si O O O O O O O O O O O O O O O Hf O O O Hf O O O Hf O O Hf O Hf O O O O Hf O O O Hf O O Hf O O Hf Hf Hf O O O Hf O Hf O O O O O Hf Hf Hf Hf O O O Hf Hf O O Hf O O O Hf Hf Hf O Hf O O O O Sn Sn Sr O O O O O O Sr O O O Sn Sn Sn O O O Sn O", "tags": "0011110000011011100100011010011000111010011111001101010011111000110111101221211111121212122121112112222112212112212122121212211112221222112122211111111111111111111111", "positions_angstrom": [[3.377, 3.662, 5.734], [4.443, 4.417, 6.718], [7.184, 6.585, 8.898], [5.421, 2.628, 13.767], [6.508, 7.582, 12.041], [2.125, 0.225, 12.904], [4.053, 10.207, 8.183], [3.452, 9.07, 7.18], [10.32, 10.194, 5.548], [0.429, 7.787, 6.831], [9.6, 4.135, 7.046], [2.817, 9.295, 13.298], [4.197, 10.053, 9.798], [0.727, 4.237, 5.09], [3.772, 4.729, 12.468], [6.293, 2.361, 12.428], [9.502, 8.599, 9.82], [1.226, 7.245, 8.18], [0.24, 4.218, 8.164], [6.526, 10.113, 12.435], [5.361, 7.169, 6.662], [0.87, 9.965, 8.003], [9.397, 2.346, 5.057], [5.628, 8.886, 11.859], [0.46, 1.209, 10.024], [4.699, 8.564, 6.276], [9.341, 2.029, 11.807], [9.644, 3.925, 5.459], [10.428, 0.563, 8.678], [2.706, 9.845, 10.368], [9.197, 10.052, 9.095], [4.219, 6.012, 6.595], [7.773, 5.666, 7.69], [6.551, 6.678, 5.67], [10.392, 3.059, 11.103], [5.464, 3.173, 10.164], [10.277, 3.63, 9.58], [0.819, 9.331, 6.503], [3.99, 3.306, 13.311], [2.749, 7.837, 8.018], [1.814, 3.294, 5.937], [8.307, 7.618, 9.382], [1.288, 2.687, 11.937], [4.208, 8.867, 12.61], [5.246, 5.4, 12.485], [1.471, 6.644, 13.754], [6.019, 4.172, 6.326], [0.948, 5.666, 8.276], [5.976, 1.852, 10.896], [4.681, 0.831, 10.777], [9.992, 1.498, 7.424], [9.374, 9.062, 11.384], [1.41, 1.772, 5.527], [3.933, 3.52, 9.743], [2.364, 9.515, 6.052], [7.235, 5.285, 6.18], [3.382, 4.561, 10.905], [1.738, 8.074, 13.059], [0.415, 7.864, 9.486], [9.346, 5.052, 13.164], [6.615, 6.01, 11.849], [4.112, 3.984, 8.243], [5.928, 7.349, 8.19], [10.37, 1.303, 5.843], [6.784, 5.731, 10.25], [10.028, 4.463, 11.868], [1.483, 3.366, 7.535], [7.263, 1.144, 10.284], [5.3, 8.968, 10.262], [7.852, 5.535, 12.808], [2.919, 2.3, 9.685], [8.346, 4.826, 5.064], [7.322, 9.606, 18.994], [3.432, 5.227, 22.01], [10.431, -0.024, 22.007], [8.814, 6.569, 16.248], [6.931, 7.754, 21.82], [3.049, 3.901, 17.928], [10.436, 4.256, 18.082], [3.514, 7.836, 19.642], [3.169, 9.347, 14.868], [8.727, 6.851, 20.052], [3.707, 9.187, 17.927], [10.432, 3.753, 23.396], [1.655, 3.834, 20.035], [8.68, 2.459, 23.767], [8.528, 4.021, 19.707], [1.681, 1.09, 22.29], [1.713, 6.551, 20.184], [5.181, 7.712, 23.775], [3.432, 3.752, 23.392], [6.835, 1.535, 18.135], [5.183, 1.089, 22.29], [3.057, 6.662, 17.964], [10.066, 9.64, 18.986], [8.726, 1.42, 20.043], [3.43, 2.501, 21.806], [8.619, 0.324, 17.964], [5.222, 1.32, 20.17], [1.685, 4.9, 23.826], [3.431, -0.026, 22.004], [8.681, 6.345, 22.307], [1.681, 2.459, 23.76], [7.528, 4.292, 17.237], [8.785, 5.518, 18.272], [8.682, 10.156, 23.824], [10.432, 5.229, 22.014], [5.318, 0.035, 18.455], [10.43, 9.009, 23.402], [1.604, 0.046, 18.459], [1.875, 9.08, 19.838], [5.182, 2.458, 23.762], [10.424, 2.504, 21.808], [6.768, 7.882, 19.793], [5.182, 4.898, 23.825], [0.116, 7.99, 19.813], [10.422, 7.756, 21.821], [8.679, 7.713, 23.782], [1.558, 1.323, 20.117], [6.93, 2.502, 21.807], [10.519, 1.419, 17.988], [8.681, 1.092, 22.292], [6.896, 2.737, 19.726], [5.184, 6.341, 22.303], [6.933, 3.751, 23.395], [3.432, 1.143, 18.272], [5.103, 9.113, 19.914], [6.999, 6.854, 18.056], [3.461, 2.708, 19.579], [3.432, 9.008, 23.399], [6.934, 5.228, 22.012], [1.683, 10.154, 23.82], [10.378, 2.706, 19.62], [5.18, 10.154, 23.821], [1.679, 7.713, 23.774], [8.683, 4.9, 23.828], [3.288, 8.072, 16.337], [1.684, 5.178, 18.557], [6.932, 9.007, 23.401], [6.246, 9.859, 16.628], [1.682, 6.342, 22.304], [6.932, -0.026, 22.007], [3.429, 7.752, 21.818], [5.142, 6.612, 20.152], [0.092, 6.811, 18.126], [6.995, -0.042, 14.637], [7.87, 3.262, 15.63], [0.161, 1.644, 13.959], [8.867, 9.22, 16.626], [10.412, 6.212, 13.63], [1.299, 9.148, 16.89], [6.145, 3.696, 14.796], [7.196, 8.505, 14.466], [5.23, 3.773, 19.448], [5.092, 5.065, 17.328], [5.074, 7.217, 16.097], [9.283, 3.907, 14.385], [8.683, 0.376, 13.651], [2.196, 1.122, 11.062], [10.349, 7.876, 16.365], [7.029, 7.91, 16.29], [2.61, 5.569, 13.285], [8.356, 1.401, 15.986], [5.428, 1.226, 14.583], [8.382, 0.256, 11.662], [1.57, 6.931, 15.415]]}, "run_times": ["melt and quench of 2 cells with the learned potential PET-MAD, 64 runs (166 atoms): 2,169 to 5,450 s each on 4 vCPUs (AMD EPYC, Intel Xeon).", "r²SCAN relaxation, 127 runs (166 atoms): 110 to 1,096 s each on 16 vCPUs (AMD EPYC, Intel Xeon).", "HSE06 single point, 4 runs (166 atoms): 696 to 1,161 s each on 16 vCPUs (Intel Xeon)."]}